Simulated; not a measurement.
{"formula": "Ca2OSe", "space_group": "P4/nmm", "property": "elastic stiffness", "method": {"name": "r²SCAN, from the stresses under strains of about 1% with the atoms relaxed, at 0 K", "program": "dft", "known_error": "In our tests of r²SCAN on semiconductors and insulators without moments, the bulk modulus was typically 6% from the measured one (167 crystals), and the shear modulus 4%, mostly too high (57)."}, "notes": ["The constants are the independent ones, in Voigt's notation, with x along a and y in the plane of a and b.", "The remaining notes are on the crystal's structure and ground state.", "The gap in r²SCAN is typically 20 to 30% too narrow, by our tests."], "caution": "Some of these results are doubtful; see the notes after them.", "values": {"bulk_modulus_GPa": null, "shear_modulus_GPa": null, "young_modulus_GPa": null, "poisson_ratio": null, "elastically_stable": false, "elastic_constants_GPa": {"C11": 35.5, "C12": 146, "C13": 25.0, "C33": 122, "C44": 25.0, "C66": 58.3}, "density_g_per_cm3": 3.53}, "structure": {"origin_choice": 2, "cell": {"a": 4.358, "c": 8.685}, "sites": [["Ca", "2a", 0.75, 0.25, 0], ["Ca", "2c", 0.25, 0.25, 0.3396], ["O", "2c", 0.25, 0.25, 0.0841], ["Se", "2c", 0.25, 0.25, 0.684]], "relaxed_in": "r²SCAN", "starting_structure": "a calculated one from the Alexandria database"}, "ground_state": {"method": "r²SCAN", "program": "dft", "energy_above_hull_meV_per_atom": 74, "magnetic_order": "none"}, "notes_on_the_results": {"notes": ["The crystal is mechanically unstable, and has no moduli: a strain in the proportions ε₁ = 1, ε₂ = −1 lowers its energy."]}, "run_times": {"this_property": ["r²SCAN relaxation in a fixed cell for the elastic constants, 2 runs (8 atoms, 128 k-points, 5 steps): 11 s each on 16 vCPUs (AMD EPYC).", "r²SCAN relaxation in a fixed cell for the elastic constants, 3 runs (8 atoms, 128 k-points): from 12 s (1 step) to 22 s (4 steps) on 4 vCPUs (AMD EPYC), summing to 55 s.", "Together these used 9.5 vCPU-minutes."]}}